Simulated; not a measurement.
{"formula": "Y2ScCrS6", "space_group": "P2_1/c", "property": "surface energy and band edges", "of": {"face": "(0 0 1)", "terminations": ["2 S, with ScCr at 0.59 Å beneath it as cut", "Y2S2, with 2 S at 1.73 Å beneath it as cut"]}, "method": {"name": "r²SCAN on a slab", "program": "dft"}, "notes": ["The cut breaks 13.8 Y–S (2.76 to 3.34 Å), 2.3 Cr–S (2.42 Å) and 2.3 Sc–S (2.55 Å) bonds per nm², for the two new faces together.", "The slab's two sides differ, so its energy and stress are their means, and any pair of numbers is in the order of the terminations.", "The slab is bare and stoichiometric. A learned potential (PET-OMat) chose its cut.", "The remaining notes are on the crystal's structure and ground state.", "r²SCAN can choose the wrong magnetic order, or give one to a crystal that really has none."], "caution": "Some of these results are doubtful; see the notes after them.", "values": {"mean_surface_energy_J_per_m2": null, "ionisation_energy_eV": null, "electron_affinity_eV": null}, "structure": {"cell": {"a": 6.299, "b": 6.89, "c": 11.112, "beta": 123.37}, "sites": [["Y", "4e", 0.2931, 0.1009, 0.7538], ["Sc", "2a", 0, 0, 0], ["Cr", "2d", 0.5, 0, 0.5], ["S", "4e", 0.1251, 0.0384, 0.2591], ["S", "4e", 0.2491, 0.6801, 0.0642], ["S", "4e", 0.3929, 0.1928, 0.0634]], "relaxed_in": "r²SCAN", "starting_structure": "a calculated one from the Alexandria database", "slab": {"atoms": 120, "thickness_A": 27.8, "surface_cell": {"a": 6.89, "b": 12.6, "gamma": 90.0}}}, "ground_state": {"method": "r²SCAN", "program": "dft", "energy_above_hull_meV_per_atom": 18, "magnetic_order": "antiferromagnetic"}, "notes_on_the_results": {"notes": ["As cut, the slab has an electric field inside, from a polar cut or from charge that passes between its sides, and it wasn't relaxed. Another termination of this face needn't have one. Such a field tilts a slab's levels, and makes its energy depend on its thickness. So its figures are unreliable, and none is given as a value.", "The remaining notes are on the crystal's structure and ground state.", "Without a U, the gap in r²SCAN of a compound with moments on an open d shell can be several times too narrow."], "on_the_method": {"known_error": "None applies, since it gives no value."}}, "run_times": {"this_property": ["The learned potential PET-OMat, first guess at the structure, which DFT may not use (40 atoms): 13 s on 4 vCPUs (AMD EPYC).", "The learned potential PET-OMat, screening and relaxations of candidate slabs, 5 runs: from 62 s (at most 96 atoms, 1 face) to 12 min (at most 200 atoms, 7 faces) on 16 vCPUs (AMD EPYC), summing to 22 min.", "r²SCAN relaxation in a fixed cell, 6 runs (spin-polarised, cell with vacuum): from 26 s (40 atoms, 6 k-points, 5 steps) to 3.4 min (120 atoms, 4 k-points, 5 steps) on 16 vCPUs, summing to 13 min.", "r²SCAN relaxation in a fixed cell, 2 runs (240 atoms, spin-polarised, cell with vacuum, 5 steps): 5.8 min (4 k-points) and 8.1 min (2 k-points) on 32 vCPUs.", "r²SCAN single point, 18 runs (spin-polarised): from 10 s (40 atoms, 18 k-points) to 7.6 min (160 atoms, 4 k-points, cell with vacuum) on 16 vCPUs, summing to 39 min.", "r²SCAN single point, 4 runs (spin-polarised, cell with vacuum): from 6.6 min (240 atoms, 4 k-points) to 17 min (120 atoms, 40 k-points) on 32 vCPUs (Intel Xeon), summing to 42 min.", "r²SCAN single point with band energies, 2 runs (240 atoms, 4 k-points, bands at 14 k-points, spin-polarised, cell with vacuum): 30 to 32 min each on 32 vCPUs (Intel Xeon).", "r²SCAN single point with band energies, 3 runs (spin-polarised): from 11 s (40 atoms, 12 k-points, bands at 1 k-point) to 5.4 min (80 atoms, 9 k-points, bands at 17 k-points, cell with vacuum) on 16 vCPUs, summing to 10 min.", "HSE06 single point with band energies (40 atoms, 12 k-points, bands at 3 k-points, spin-polarised): 3.5 min on 32 vCPUs (Intel Xeon).", "HSE06 single point, 3 runs (spin-polarised, cell with vacuum): from 3.3 min (40 atoms, 4 k-points) to 6.3 min (160 atoms, 1 k-point) on 16 vCPUs, summing to 14 min.", "HSE06 single point, out of memory (160 atoms, 2 k-points, spin-polarised, cell with vacuum): 13 s on 16 vCPUs (AMD EPYC).", "Together these used 91 vCPU-hours.", "These runs were for 6 cuts of its faces together."]}}